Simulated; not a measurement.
{"formula": "Zn", "space_group": "P6_3/mmc", "property": "the optical frequencies, with the atoms that move in each", "method": {"name": "lattice dynamics at Γ, starting from the crystal as relaxed in LDA", "program": "our DFT code", "run_in": "LDA", "as_run": ["Our DFT code calculated the vibrations at Γ by perturbation theory in LDA, for the relaxed crystal."], "in_general": "The harmonic frequencies at the zone centre of the primitive cell are calculated in the ground state's own method and magnetic order, for a metal or an insulator. They leave out the longitudinal shift, anharmonicity and the rest of the zone, so they can't show that a crystal is stable. Against 15 or more crystals' measurements, r²SCAN's and HSE06's highest frequency was typically 2 or 3% off, more if soft. Our DFT code gives the force constants, or VASP the forces on displaced atoms, from which our own scripts take them. The scripts impose the crystal's symmetry and the acoustic sum rule, and find the modes."}, "notes": ["Our DFT code calculated the vibrations at Γ by perturbation theory in LDA, for the relaxed crystal."], "structure": {"cell": {"a": 2.585, "c": 4.656}, "sites": [["Zn", "2c", "1/3", "2/3", 0.25]], "relaxed_in": "LDA", "starting_structure": "a measured one from the Crystallography Open Database"}, "values": {"lowest_optical_vibration_at_Γ_in_cm⁻¹": 83, "highest_vibration_at_Γ_without_the_longitudinal_shift_in_cm⁻¹": 170}, "notes_on_the_results": {"notes": ["Optical vibrations at Γ in cm⁻¹: 83 (×2), 170.", "The root mean square of all the frequencies at Γ, with the three acoustic ones as zero, is 84 cm⁻¹."]}, "run_times": {"this_calculation": ["Our DFT code, LDA DFPT Γ-point phonons with their ground state (2 atoms, 8,750 k-points): 16 s on 16 vCPUs (AMD EPYC)."]}}